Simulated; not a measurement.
{"step": "SiFI* → SiI* + F*", "face": "C54-TiSi₂(111)", "about": "Part of a network of reactions for the thermal atomic layer deposition of TiSi2 on itself. The slab was cut from the crystal at rev-vdW-DF2's lattice (a = 4.805, b = 8.267, c = 8.541 Å), and is 6.9 Å thick, with its lowest 42% of atoms held and Si outermost. In rev-vdW-DF2 it had the lowest surface energy of 26 endings of 9 low-index faces that aren't polar, each in its smallest cell, at chemical potentials midway between those of the film's equilibria with its two neighbouring solids. In rev-vdW-DF2's tests of this slab with Cl, CO and an adatom, a finer k-mesh than the energies' moved an energy of adsorption by up to 0.01 eV (1.1%), a wider cell (where the site was the same) by 0.006 eV (0.5%), and more held layers by 0.04 eV (3.5%), where the percentages are of those energies' mean size. The film is taken to be this form of the crystal, though it may grow in another, or be amorphous.", "method": "Plane-wave PAW DFT in our DFT code. rev-vdW-DF2 made the structures and vibrations, from starts that learned potentials proposed, and r²SCAN+rVV10, optB88-vdW and RPBE are single points on those structures. optB88-vdW is close kin to rev-vdW-DF2, so their agreement shows little, and RPBE has no dispersion, so it binds large fragments too weakly. A star marks what is adsorbed. Each fragment is alone in its cell on a clean face, where a film that grows is crowded and rough. Energies are electronic, with no zero-point energy unless they say so. The slab is Ti24Si48, with its lowest 30 atoms held, in a cell of 1.36 nm² by 22.5 Å, with a dipole correction. Its k-mesh is 2×2 shifted for structures and 3×3 for energies, which are extrapolated from a Gaussian smearing of 0.2 eV. Each energy had a search for lower electronic states. rev-vdW-DF2's also tested for a magnet, and the other methods have spin only where it found one. Wavenumbers are with the slab held still, so by the reduced mass the stretch of a bond to one of its atoms is too low, by up to about half where that atom is much the lighter. Reactants and products are each at their lowest found, and apart, from runs that aren't among those timed here. Atoms count as bonded within 1.22 times the sum of their covalent radii plus 0.1 Å, and hollows of different stacking aren't told apart.", "search": "The learned potential PET-MAD began 18 scans and 40 guesses with the bonds half made, and refined the lowest, which it also tried at 24 other places. Another learned potential climbed from 32 copies of the lowest tops. DFT tried 4 of the lowest paths, and a lower one may exist. Moves between sites and conformers are taken to be faster than the step. One calculator jumped between all these structures, which is the likely cause of any warning on its trajectory's energy.", "known_errors": ["Against 15 barriers of small molecules on Ru, Rh, Ir and NiAl, derived from measurements (three are those of functionals that match molecular beams, one of them RPBE), the mean absolute error was 0.41 eV (46% of the mean size) in rev-vdW-DF2, 0.50 (55%) in r²SCAN+rVV10, 0.35 (39%) in optB88-vdW and 0.16 (18%) in RPBE. On average rev-vdW-DF2 put the 7 from the gas 0.56 eV (77%) too low, the 5 splittings on the surface 0.29 eV (31%) too low and the 3 recombinations 0.28 eV (22%) too high. In rev-vdW-DF2, 29 differences between them of over 0.2 eV (0.87 on average) were 58% off, and 86% had the right sign. So rev-vdW-DF2 missed our pass mark (0.2 eV and 25%, with differences under 50% off and 85% right in sign). RPBE met it. Trends between faces are barely tested. No measured case had a halogen, a precursor or a large ligand, or was on Mo or a silicide.", "A random 162 steps were searched again on PET-MAD alone, about three times as hard and from another seed. In rev-vdW-DF2 its top was over 0.1 eV lower (about 14% of a typical barrier) in 24, and that much higher in 11. Only 10 of the lower ones were converged saddles that lead to the products, and those were at most 0.5 eV lower.", "As a test of the program alone, VASP made r²SCAN+rVV10 single points on the same structures for 1099 steps of smaller fragments without spin. Its barriers differed from our DFT code's by a mean 0.004 eV (0.6% of their mean size), and by at most 0.03."], "outcome": "The top is a saddle that was converged on DFT's forces, with a negative curvature along its mode. DFT relaxations from its two sides gave the structures before and after it. Those could stop at 0.05 eV/Å, so either may be a shelf and no true minimum.", "top_above_the_reactants_eV": {"rev-vdW-DF2": 0.8, "r²SCAN+rVV10": 0.91, "optB88-vdW": 0.81, "RPBE": 0.73, "range": "0.18 eV, 22% of their mean size (0.11 eV without RPBE)"}, "reaction_energy_eV": {"rev-vdW-DF2": 0.22, "r²SCAN+rVV10": 0.31, "optB88-vdW": 0.29, "RPBE": 0.17, "range": "0.14 eV, 57% of their mean size (0.09 eV without RPBE)", "signs": "agree"}, "rates": {"about": "By transition-state theory, at kT/h over the highest in free energy of the top and the two sides, with no tunnelling, diffusion or count of equivalent paths. Where two fragments meet, a constant is per site, and is to be multiplied by both coverages. The adsorbate's atoms vibrate harmonically on a rigid slab, with imaginary modes and those under 50 cm⁻¹ raised to that, which understates the entropy of what is loosely bound.", "°C": [200, 300, 400], "forward": {"rev-vdW-DF2_zero_point_change_to_the_top_eV": -0.03, "rev-vdW-DF2_prefactor_over_the_top_at_300_°C_per_s": "3.0e+12", "log10_rate_constant_per_s": {"rev-vdW-DF2": [4.2, 5.6, 6.7], "r²SCAN+rVV10": [3.0, 4.7, 5.9], "optB88-vdW": [4.1, 5.6, 6.6], "RPBE": [5.0, 6.3, 7.3], "range": [2.0, 1.6, 1.4], "range_without_RPBE": [1.2, 0.9, 0.8]}}, "backward": {"rev-vdW-DF2_zero_point_change_to_the_top_eV": -0.02, "rev-vdW-DF2_prefactor_over_the_top_at_300_°C_per_s": "4.4e+12", "log10_rate_constant_per_s": {"rev-vdW-DF2": [6.6, 7.7, 8.4], "r²SCAN+rVV10": [6.4, 7.5, 8.3], "optB88-vdW": [7.3, 8.3, 8.9], "RPBE": [6.8, 7.9, 8.6], "range": [0.9, 0.8, 0.6], "range_without_RPBE": [0.9, 0.8, 0.6]}}}, "in_rev-vdW-DF2": {"apart": {"SiFI*": "Si to 2 Si and 1 Ti", "F*": "F to 1 Si", "SiI*": "Si to 3 Si and 2 Ti"}, "along_the_path": {"before": {"eV_against_the_top_on_the_structures_mesh": -0.79, "parting_F1–Si2_Å": 1.63, "bonded": "Si to 2 Si and 1 Ti"}, "top": {"eV_against_the_top_on_the_structures_mesh": 0.0, "parting_F1–Si2_Å": 2.21, "bonded": "F to 1 Si; Si to 2 Si and 1 Ti"}, "after": {"eV_against_the_top_on_the_structures_mesh": -0.41, "parting_F1–Si2_Å": 4.16, "bonded": "F to 1 Si; Si to 3 Si and 2 Ti"}}, "at_the_top": {"bonds_to_the_slab_Å": {"F1–Si(s)": [1.77], "Si2–Ti(s)": [2.37], "Si2–Si(s)": [2.49, 2.69]}, "own_bonds_Å": {"F1–Si2": 2.21, "Si2–I3": 2.44}, "bader_charge_e": -0.75, "bader_charges_e": {"F1": -0.88, "Si2": 0.53, "I3": -0.4}, "work_function_eV": {"clean": 4.68, "with_it": 4.6}, "d_band_centre_of_the_bonded_atoms_when_clean_eV": 1.13, "largest_move_of_a_slab_atom_Å": 0.28, "wavenumbers_cm-1": "167i 20 28 96 106 153 174 424 461", "structure_Å": "F1 0.00 0.00 1.77; Si2 1.48 1.55 1.22; I3 2.55 1.59 3.41; Si(s) -0.62 0.25 0.13; Ti(s) 0.85 2.12 -0.99; Si(s) 2.84 0.54 -0.61"}}, "run_times": ["a search for a fragment's poses with the learned potential PET-MAD (75 atoms): 317 s on 16 vCPUs (Intel Xeon).", "a search for a step's saddles with the learned potential PET-MAD (75 atoms): 341 s on 16 vCPUs (AMD EPYC).", "rev-vdW-DF2 search for a saddle and its ends in our DFT code, with the learned potential PET-MAD choosing the steps, 2 runs (75 atoms): 727 to 1,328 s each on 16 vCPUs (AMD EPYC, Intel Xeon).", "rev-vdW-DF2 relaxation of a slab in our DFT code (72 atoms): 25 s on 16 vCPUs (AMD EPYC).", "rev-vdW-DF2 single point on a slab in our DFT code, with a search for lower electronic states, 3 runs (72 to 75 atoms): 15 to 685 s each on 16 vCPUs (AMD EPYC, Intel Xeon).", "r²SCAN+rVV10 single point on a slab in our DFT code, with a search for lower electronic states, 2 runs (72 to 75 atoms): 68 to 193 s each on 16 vCPUs (AMD EPYC).", "optB88-vdW single point on a slab in our DFT code, with a search for lower electronic states, 2 runs (72 to 75 atoms): 23 to 28 s each on 16 vCPUs (AMD EPYC).", "RPBE single point on a slab in our DFT code, with a search for lower electronic states, 2 runs (72 to 75 atoms): 30 to 31 s each on 16 vCPUs (AMD EPYC).", "searches for saddles and their ends with a learned potential, and not DFT (75 atoms): 9 s on one shared H100.", "rev-vdW-DF2 force constants of an adsorbate by finite differences in our DFT code (75 atoms): 190 s on 16 vCPUs (AMD EPYC)."]}